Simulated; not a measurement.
{"formula": "Ba4Bi2O", "space_group": "I4/mmm", "property": "effective masses", "method": {"name": "HSE06 with spin–orbit coupling and without phonons, as the bare bands' conductivity masses, averaged over each edge's carriers at 300 K", "program": "dft"}, "notes": ["Coordinates of k are in the reciprocal axes of the conventional cell.", "The remaining notes are on the crystal's structure and ground state.", "The ground state's two gaps alone don't show whether spin–orbit coupling has inverted the bands.", "Without spin–orbit coupling, the gap in r²SCAN+rVV10 of a compound of Pb, Bi or Po can be far wider than the real one, as it is in PbTe and Bi₂Te₃.", "With spin–orbit coupling a gap in r²SCAN+rVV10 is usually too narrow, unless the bands are inverted, so it needn't be nearer the real one than the gap without."], "caution": "Some of these results are doubtful; see the notes after them.", "values": {"electron_mass_mₑ": 0.2, "electron_mass_in_the_lightest_direction_mₑ": 0.14, "electron_mass_in_the_heaviest_direction_mₑ": 0.82, "electron_density_of_states_mass_mₑ": 0.24, "effective_density_of_conduction_states_at_300_K_per_cm3": 2.9e+18, "hole_mass_mₑ": 0.18, "hole_mass_in_the_lightest_direction_mₑ": 0.12, "hole_mass_in_the_heaviest_direction_mₑ": 4.6, "hole_density_of_states_mass_mₑ": 0.33, "effective_density_of_valence_states_at_300_K_per_cm3": 4.7e+18}, "structure": {"cell": {"a": 5.285, "c": 18.475}, "sites": [["Ba", "4c", 0, 0.5, 0], ["Ba", "4e", 0, 0, 0.1693], ["Bi", "4e", 0, 0, 0.3615], ["O", "2a", 0, 0, 0]], "relaxed_in": "r²SCAN+rVV10", "starting_structure": "a calculated one from the Open Quantum Materials Database"}, "ground_state": {"method": "r²SCAN+rVV10", "program": "dft", "energy_above_hull_meV_per_atom": 0, "magnetic_order": "none"}, "notes_on_the_results": {"notes": ["Electrons at 300 K, from the DFT code's levels in HSE06, with spin–orbit coupling. The sums are on a k-mesh of 20,000 points, which is filled where there are carriers. HSE06's levels were found at 16 distinct points, and give a gap of 0.49 eV. The electrons lie in one valley at the zone-boundary point k = (0, 0, 1).", "Over all their valleys, the conductivity mass is 0.14 mₑ in the ab plane and 0.82 along c, with a harmonic mean of 0.20. The density-of-states mass is 0.24 mₑ, and so the complexity factor is 1.3, which is that mass over the conductivity mass's harmonic mean in all three directions, both unrounded, to the power 3/2. Among the calculated states within 0.1 eV of the edge, the next band lies at least 0.50 eV higher at the same wavevector.", "By our limits, HSE06 was made self-consistent on a thinned k-mesh here. In our tests such a mesh left light masses up to 7% off where the direct gap was under 0.8 eV.", "The least direct gap is only 0.49 eV. Light masses often go nearly as that gap, and then share HSE06's error in it. Their mean at 300 K can be well above the mass at the edge itself.", "Holes at 300 K, from the DFT code's levels in HSE06, with spin–orbit coupling. The sums are on a k-mesh of 34,992 points, which is filled where there are carriers. HSE06's levels were found at 33 distinct points, and give a gap of 0.49 eV. The holes lie in one valley at the zone-boundary point k = (0, 0, 1).", "Over all their valleys, the conductivity mass is 0.12 mₑ in the ab plane and 4.60 along c, with a harmonic mean of 0.18. The density-of-states mass is 0.33 mₑ, and so the complexity factor is 2.5, which is that mass over the conductivity mass's harmonic mean in all three directions, both unrounded, to the power 3/2. Among the calculated states within 0.1 eV of the edge, the next band lies at least 0.12 eV lower at the same wavevector."], "on_the_method": {"known_error": "We have no test on so narrow a gap, and in our tests on 15 crystals without moments and with gaps over 1 eV, HSE06's electron masses were typically 10% from the measured ones, while holes' are less sure."}}, "run_times": {"this_property": ["HSE06 single point with band energies (7 atoms, 75 k-points, bands at 2 k-points): 19 s on 16 vCPUs (AMD EPYC).", "r²SCAN single point with band energies, 2 runs (7 atoms, 32 k-points, bands at 21 k-points): 8 s each on 4 vCPUs (AMD EPYC).", "r²SCAN+SOC single point with band energies, 6 runs (7 atoms, 32 k-points): from 18 s (bands at 17 k-points) to 26 s (bands at 30 k-points) on 16 vCPUs (AMD EPYC), summing to 2.2 min.", "r²SCAN+SOC single point with band energies, 10 runs (7 atoms, 32 k-points): from 23 s (bands at 1 k-point) to 39 s (bands at 12 k-points) on 4 vCPUs (AMD EPYC), summing to 5.2 min.", "HSE06+SOC single point with band energies, 7 runs (7 atoms, 32 k-points): from 80 s (bands at 3 k-points) to 2.5 min (bands at 14 k-points) on 16 vCPUs (AMD EPYC), summing to 13 min.", "Together these used 4.5 vCPU-hours."]}}